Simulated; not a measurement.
{"material": "amorphous SiO₂/largely crystalline HfO₂ with an oxide layer of 75% Al and 25% Ba", "family": "dipole layers between amorphous silica and largely crystalline hafnia", "design": {"dopant": "Ba", "codopant": "Al", "share": 75}, "added_cations_1e14_per_cm2": {"Al": 5.44, "Ba": 1.81}, "method": "Learned potentials made this structure. NEP89 quenched the two films, and PET-MAD relaxed them, and then, with every mass set to 25 u, melted the middle of the stack at 5000 K, held it at 3200 K for 4.5 ps, cooled it to 1400 K in 9 ps and then to 100 K, and relaxed it. r²SCAN at 500 eV (PAW, Γ point, dipole correction) then relaxed it for up to 12 steps, towards 0.12 eV/Å. Atoms tagged 0 stayed where the potentials put them, and those tagged 2 moved as one body. The undoped stacks' and crystalline oxides' values were calculated beforehand in the DFT code, with the same PAW files. A threshold shift is the vacuum step of a blank, which is the same stack with a layer of HfO₂, less this stack's.", "check_against_measurements": "This method missed its check: for six elements, differences between mean shifts were 0.32 V off, where 0.25 was allowed and predicting no change gives 0.44. That supports a large change's direction, and not its size. The other quantities are unchecked. Measured with Al alone, in other stacks: +40 mV for each 10¹⁴/cm² (Suarez-Segovia et al., IEEE Electron Device Letters), and +0.12 V for 0.56 nm of its oxide (Zheng et al., IEEE Transactions on Electron Devices, 2022). No measured shift was compared for Ba.", "limits": "There is no silicon channel, gate metal or fixed charge, and the layer was put at the interface by hand. The potentials have no explicit long-range electrostatics. PET-MAD's energies favour large dipoles more than r²SCAN's do, so it probably exaggerates differences between layers. The slab's free faces can set its gap. The melt's height is fixed by an assumed volume for each oxide, which the added thickness mostly repeats.", "note": "This is one small glass. Its step scatters from glass to glass by 0.6 to 1.2 V, depending on the layer, so only the mean of many is a prediction. A state's shares are as the DFT code divides it among the atoms, and another division would give other shares.", "zero_of_the_shifts": "The blank only adds HfO₂ to HfO₂, which should shift nothing, yet its vacuum step lies 0.26 ± 0.05 V from that of the stack with no layer, for an unknown cause. So the zero of these shifts is unsure by about that much, and those from the blank were mostly more negative than the measured ones.", "threshold_shift_of_all_cells_V": {"mean": -0.43, "standard_error": 0.08, "cells": 127, "mean_from_the_stack_with_no_layer": -0.165}, "r2SCAN": {"vacuum_step_hafnia_less_silica_eV": -1.406, "slab_gap_eV": 4.253, "highest_filled_state_shares": {"O": 0.95, "Si": 0.0, "Hf": 0.05, "Al": 0.0, "Ba": 0.0}, "lowest_empty_state_shares": {"O": 0.41, "Si": 0.0, "Hf": 0.58, "Al": 0.0, "Ba": 0.0}, "threshold_shift_V": -0.296, "largest_force_left_eV_per_angstrom": 0.118, "dopants": {"Al": {"effective_coordination_number": 3.9, "oxygen_bond_angstrom": 1.767, "share_of_its_oxygens_on_Si": 0.29, "share_of_its_oxygens_on_Hf": 0.53}, "Ba": {"effective_coordination_number": 4.92, "oxygen_bond_angstrom": 2.747, "share_of_its_oxygens_on_Si": 0.18, "share_of_its_oxygens_on_Hf": 0.64}}, "Si_O_Si_bridges": 45, "oxygens_on_one_Si": 6, "O_O_bonds": 0}, "structure_from_the_learned_potentials": {"cell_angstrom": [10.5, 10.5, 29.0], "elements": "O O O O O Si Si Si Si O Si Si O O O O O O O O Si Si O O Si Si O O O O Si O O Si Si O O Si O O Si Si Si Si O Si O O O O O O Si Si O O O Si O O O O O Si O O O O O Si O O Hf O Hf Hf Hf Hf O O O O O O O O O O O Hf O O O O O O O O O O O O O O Hf Hf Hf O O O O O Hf Hf Hf O O O O O Hf Hf Hf Hf Hf Hf O Hf O Hf Hf O O O O O Hf Hf O O Hf O O O O O Al O Al Al O Ba Al O O O O O Ba Al Al O O", "tags": "0110100111100100111001010110001111000011111110111000011100000000001110012211112111212112212221211212122112122121212112121221222211221111212221121111111111111111111", "positions_angstrom": [[1.5, 6.109, 8.776], [10.455, 1.081, 12.45], [9.064, 9.483, 11.859], [9.453, 1.032, 5.449], [9.017, 7.172, 12.688], [4.208, 8.184, 6.454], [9.647, 2.476, 6.244], [8.824, 5.659, 13.221], [10.005, 8.178, 11.854], [3.801, 9.212, 10.715], [7.278, 4.227, 9.699], [3.072, 6.487, 8.643], [7.533, 4.379, 8.146], [9.735, 4.71, 12.275], [8.498, 3.562, 5.831], [2.8, 2.696, 7.768], [2.196, 1.42, 10.097], [0.73, 3.495, 10.505], [5.724, 7.527, 11.689], [9.347, 2.106, 7.807], [7.524, 4.675, 6.559], [9.847, 4.247, 10.712], [7.769, 8.031, 7.888], [3.43, 3.524, 10.584], [6.704, 9.218, 7.918], [0.06, 6.727, 9.112], [7.197, 5.585, 13.1], [3.265, 4.152, 5.684], [8.193, 6.123, 6.175], [9.105, 8.671, 5.648], [2.068, 2.764, 11.045], [5.394, 2.621, 12.384], [9.308, 0.655, 9.942], [6.317, 1.282, 12.473], [9.963, 10.041, 5.961], [0.976, 9.902, 5.441], [5.645, 8.907, 6.733], [2.952, 1.328, 8.633], [5.634, 0.316, 11.373], [2.126, 2.868, 12.653], [6.296, 6.025, 11.802], [4.118, 7.716, 11.293], [9.203, 0.576, 11.561], [4.898, 3.62, 11.207], [9.73, 5.466, 9.66], [2.338, 2.895, 6.212], [7.876, 1.378, 12.043], [3.67, 6.687, 10.122], [7.132, 5.667, 10.455], [3.351, 7.867, 7.808], [0.69, 3.065, 6.08], [9.98, 10.101, 7.583], [4.397, 5.188, 6.322], [4.932, 10.185, 10.071], [5.946, 9.173, 9.332], [5.007, 5.066, 11.901], [5.934, 4.643, 6.119], [2.359, 10.478, 6.056], [3.961, 5.355, 7.891], [3.424, 9.337, 5.634], [2.252, 0.192, 7.689], [2.692, 1.472, 5.462], [4.458, 0.77, 8.897], [8.807, 7.499, 6.781], [10.143, 7.243, 7.644], [4.354, 6.725, 5.708], [10.442, 7.811, 10.32], [8.511, 3.411, 10.372], [5.913, 3.415, 9.956], [9.003, 0.622, 8.364], [7.481, 0.161, 7.935], [0.781, 8.203, 12.8], [3.844, 5.018, 23.13], [4.994, 3.267, 23.555], [7.879, 8.359, 19.374], [2.666, 4.939, 19.33], [2.747, 6.333, 16.272], [0.199, 1.777, 19.043], [10.244, 3.277, 23.559], [1.455, 10.413, 19.905], [5.4, 1.409, 18.52], [3.749, 6.838, 19.385], [2.552, 3.275, 23.505], [9.004, 3.009, 19.216], [5.315, 5.018, 21.741], [6.919, 0.231, 16.595], [9.331, 5.177, 17.627], [5.314, 8.52, 21.738], [10.241, 10.276, 23.554], [5.367, 10.03, 17.649], [7.799, 10.274, 23.504], [7.841, 8.524, 21.547], [5.315, 1.522, 21.736], [2.734, 3.089, 15.531], [2.549, 10.272, 23.501], [9.183, 0.475, 19.086], [6.653, 5.033, 17.843], [2.593, 1.527, 21.546], [3.87, 5.054, 17.55], [2.592, 8.526, 21.542], [9.1, 0.386, 14.835], [4.991, 10.27, 23.551], [4.989, 6.768, 23.553], [4.496, 7.227, 16.45], [5.34, 6.499, 18.141], [1.18, 10.277, 22.028], [3.501, 1.456, 19.561], [7.842, 5.023, 21.549], [10.24, 6.773, 23.555], [3.382, 7.38, 12.645], [7.798, 6.777, 23.504], [2.13, 8.012, 15.144], [6.433, 3.271, 22.029], [7.492, 1.517, 19.448], [1.183, 3.277, 22.03], [3.83, 10.111, 16.465], [4.048, 9.863, 19.283], [7.844, 1.526, 21.548], [6.599, 6.769, 19.881], [7.801, 3.274, 23.506], [10.44, 6.787, 18.308], [3.842, 8.52, 23.127], [9.092, 8.523, 23.132], [7.981, 4.835, 19.351], [6.429, 6.77, 22.03], [9.095, 5.023, 23.133], [2.548, 6.775, 23.497], [3.847, 1.52, 23.13], [1.269, 6.842, 19.886], [9.443, 3.856, 16.086], [6.43, 10.272, 22.029], [0.064, 8.526, 21.742], [2.047, 5.539, 14.392], [1.218, 3.36, 19.908], [9.086, 6.621, 19.752], [6.669, 3.32, 19.987], [9.096, 1.526, 23.133], [2.529, 8.601, 19.462], [0.065, 1.529, 21.742], [2.593, 5.02, 21.544], [1.178, 6.774, 22.026], [1.741, 8.368, 17.582], [2.271, 1.549, 18.01], [0.064, 5.024, 21.74], [0.133, 2.491, 17.14], [6.343, 0.924, 14.044], [1.686, 1.969, 16.375], [9.224, 8.279, 17.786], [1.838, 3.715, 14.14], [0.054, 1.117, 14.206], [9.227, 5.436, 14.767], [8.133, 8.477, 15.447], [7.597, 1.144, 15.258], [3.845, 3.378, 19.603], [7.832, 2.819, 15.808], [1.448, 5.544, 17.601], [1.338, 0.444, 15.437], [0.259, 2.92, 14.657], [5.18, 3.115, 16.523], [2.24, 9.476, 16.12], [1.987, 7.258, 13.571], [6.478, 8.281, 17.84], [6.783, 10.112, 19.866]]}, "structure_after_r2SCAN": {"cell_angstrom": [10.5, 10.5, 29.0], "elements": "O O O O O Si Si Si Si O Si Si O O O O O O O O Si Si O O Si Si O O O O Si O O Si Si O O Si O O Si Si Si Si O Si O O O O O O Si Si O O O Si O O O O O Si O O O O O Si O O Hf O Hf Hf Hf Hf O O O O O O O O O O O Hf O O O O O O O O O O O O O O Hf Hf Hf O O O O O Hf Hf Hf O O O O O Hf Hf Hf Hf Hf Hf O Hf O Hf Hf O O O O O Hf Hf O O Hf O O O O O Al O Al Al O Ba Al O O O O O Ba Al Al O O", "tags": "0110100111100100111001010110001111000011111110111000011100000000001110012211112111212112212221211212122112122121212112121221222211221111212221121111111111111111111", "positions_angstrom": [[1.5, 6.109, 8.776], [10.311, 1.064, 12.4], [8.84, 9.499, 11.826], [9.453, 1.032, 5.449], [8.796, 7.164, 12.489], [4.208, 8.184, 6.454], [9.647, 2.476, 6.244], [8.77, 5.672, 13.114], [9.784, 8.197, 11.694], [3.769, 9.178, 10.657], [7.228, 4.2, 9.688], [3.072, 6.487, 8.643], [7.533, 4.379, 8.146], [9.752, 4.751, 12.205], [8.498, 3.562, 5.831], [2.8, 2.696, 7.768], [2.177, 1.387, 10.081], [0.682, 3.451, 10.408], [5.682, 7.491, 11.727], [9.347, 2.106, 7.807], [7.524, 4.675, 6.559], [9.821, 4.227, 10.655], [7.769, 8.031, 7.888], [3.382, 3.508, 10.542], [6.704, 9.218, 7.918], [0.037, 6.709, 9.084], [7.15, 5.469, 13.045], [3.265, 4.152, 5.684], [8.193, 6.123, 6.175], [9.105, 8.671, 5.648], [2.014, 2.746, 10.987], [5.26, 2.56, 12.4], [9.237, 0.668, 9.942], [6.193, 1.227, 12.493], [9.963, 10.041, 5.961], [0.976, 9.902, 5.441], [5.645, 8.907, 6.733], [2.952, 1.328, 8.633], [5.568, 0.259, 11.375], [2.021, 2.873, 12.583], [6.234, 5.973, 11.779], [4.094, 7.702, 11.262], [9.048, 0.589, 11.539], [4.834, 3.576, 11.202], [9.714, 5.44, 9.609], [2.338, 2.895, 6.212], [7.743, 1.409, 12.054], [3.717, 6.647, 10.098], [7.043, 5.649, 10.413], [3.351, 7.867, 7.808], [0.69, 3.065, 6.08], [9.98, 10.101, 7.583], [4.397, 5.188, 6.322], [4.904, 10.157, 10.045], [5.949, 9.16, 9.333], [4.946, 5.017, 11.908], [5.934, 4.643, 6.119], [2.359, 10.478, 6.056], [3.961, 5.355, 7.891], [3.424, 9.337, 5.634], [2.252, 0.192, 7.689], [2.692, 1.472, 5.462], [4.458, 0.77, 8.897], [8.807, 7.499, 6.781], [10.143, 7.243, 7.644], [4.354, 6.725, 5.708], [10.216, 7.869, 10.167], [8.466, 3.407, 10.376], [5.883, 3.364, 9.978], [9.003, 0.622, 8.364], [7.481, 0.161, 7.935], [0.608, 8.173, 12.546], [3.31, 5.175, 22.771], [4.46, 3.424, 23.196], [7.456, 8.574, 19.018], [2.166, 5.107, 19.016], [2.348, 6.459, 16.029], [-0.246, 1.779, 18.816], [9.71, 3.434, 23.2], [0.85, 10.456, 19.569], [4.869, 1.686, 18.236], [3.274, 7.029, 19.03], [2.018, 3.432, 23.147], [8.531, 3.069, 18.763], [4.781, 5.175, 21.382], [6.694, 0.749, 16.814], [8.906, 5.285, 17.416], [4.78, 8.677, 21.38], [9.707, 10.433, 23.195], [4.967, 10.251, 17.512], [7.265, 10.431, 23.146], [7.307, 8.681, 21.188], [4.781, 1.678, 21.377], [2.418, 3.18, 15.406], [2.015, 10.428, 23.143], [8.71, 0.479, 18.927], [6.245, 5.218, 17.506], [2.06, 1.684, 21.188], [3.436, 5.174, 17.328], [2.058, 8.682, 21.183], [8.842, 0.459, 14.805], [4.457, 10.427, 23.193], [4.455, 6.925, 23.195], [4.169, 7.21, 16.054], [4.909, 6.653, 17.831], [0.646, 10.433, 21.67], [3.15, 1.724, 19.33], [7.309, 5.179, 21.19], [9.706, 6.93, 23.196], [3.284, 7.373, 12.565], [7.264, 6.934, 23.146], [1.849, 8.115, 14.85], [5.899, 3.428, 21.67], [7.03, 1.65, 18.974], [0.649, 3.434, 21.672], [3.558, 10.173, 16.19], [3.571, 10.058, 19.016], [7.31, 1.683, 21.189], [6.129, 6.969, 19.532], [7.267, 3.431, 23.147], [9.964, 6.931, 17.974], [3.308, 8.676, 22.768], [8.558, 8.68, 22.774], [7.53, 4.968, 19.03], [5.895, 6.927, 21.671], [8.562, 5.18, 22.774], [2.014, 6.932, 23.139], [3.313, 1.677, 22.771], [0.793, 6.992, 19.537], [9.222, 3.949, 15.94], [5.897, 10.429, 21.67], [-0.47, 8.682, 21.384], [1.777, 5.595, 14.164], [0.707, 3.481, 19.562], [8.612, 6.832, 19.424], [6.232, 3.464, 19.624], [8.562, 1.682, 22.775], [2.069, 8.767, 19.133], [-0.468, 1.686, 21.384], [2.059, 5.177, 21.186], [0.644, 6.931, 21.667], [1.382, 8.454, 17.226], [1.885, 1.626, 17.839], [-0.47, 5.181, 21.382], [-0.226, 2.458, 16.887], [6.198, 0.79, 14.055], [1.393, 2.032, 16.214], [8.768, 8.407, 17.386], [1.564, 3.775, 13.985], [-0.218, 1.184, 14.132], [9.201, 5.58, 14.656], [7.656, 8.577, 15.053], [7.399, 1.285, 15.28], [3.387, 3.627, 19.445], [7.596, 3.024, 15.494], [0.963, 5.63, 17.265], [1.085, 0.53, 15.247], [-0.011, 2.994, 14.46], [4.904, 3.374, 16.137], [1.968, 9.556, 15.824], [1.806, 7.272, 13.338], [6.037, 8.487, 17.477], [6.221, 10.273, 19.493]]}, "run_times": ["melt and quench of 2 cells with the learned potential PET-MAD, 64 runs (163 atoms): 2,420 to 5,878 s each on 4 vCPUs (AMD EPYC, Intel Xeon).", "r²SCAN relaxation, 127 runs (163 atoms): 106 to 1,000 s each on 16 vCPUs (AMD EPYC, Intel Xeon).", "HSE06 single point, 4 runs (163 atoms): 404 to 1,352 s each on 16 vCPUs (AMD EPYC, Intel Xeon)."]}